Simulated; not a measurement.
{"formula": "Gd3OsO7", "space_group": "Amm2", "property": "relaxed structure and formation energy", "method": {"name": "r²SCAN", "program": "dft", "known_error": "On oxides and halides in our tests, it missed measured formation enthalpies by 0.07 eV per atom and volumes by 1% on average. Its competing phases and elements may have used any of our builds. Put on one zero, their energies agreed within 0.13 meV per atom in nine of ten, but about one magnetic run in fifty ended in another state."}, "notes": ["A learned potential took the relaxation's first steps, and DFT finished it. No distortion of lower symmetry was looked for, except any that an order of spins or orbitals brings, so the crystal may be unstable against one.", "The values with spin–orbit coupling rest on a further run, with no atom moved and the spins started along c. All the others leave it out.", "The hull is built from a list of measured and predicted phases of these elements, in the same method. Most of those were relaxed by a learned potential and then loosely by DFT, which in a few left the potential's cell as it was.", "In our tests the cohesive energies of 22 transition metals missed by 0.4 eV per atom on average, and a compound carries its elements' errors in proportion.", "A label such as Gd1 counts that element's sites, in the structure's order.", "The formation energy is relative to ferromagnetic hcp Gd, hcp Os and O₂ molecules.", "With spin–orbit coupling a gap in r²SCAN is usually too narrow, so it needn't be nearer the real one than the gap without.", "The magnetic orders were compared without spin–orbit coupling, which is strong on Os, and can change which is lowest.", "r²SCAN can choose the wrong magnetic order, or give one to a crystal that really has none."], "caution": "Some of these results are doubtful; see the notes after them.", "structure": {"cell": {"a": 7.419, "b": 10.627, "c": 7.418}, "sites": [["Gd", "4c", 0.2484, 0, 0], ["Gd", "4d", 0, 0.2243, 0.3165], ["Gd", "4e", 0.5, 0.2307, 0.7282], ["Os", "4c", 0.251, 0, 0.525], ["O", "2a", 0, 0, 0.4508], ["O", "2b", 0.5, 0, 0.6043], ["O", "4d", 0, 0.1337, 0.0443], ["O", "4e", 0.5, 0.132, 0.9978], ["O", "8f", 0.2148, 0.126, 0.718], ["O", "8f", 0.2869, 0.1283, 0.3416]], "relaxed_in": "r²SCAN", "before_relaxation": {"source": "a calculated one from the Materials Project", "space_group": "Cmcm", "cell": {"a": 10.651, "b": 7.356, "c": 7.44}, "sites": [["Gd", "4a", 0, 0, 0], ["Gd", "8g", 0.2254, 0.2966, 0.25], ["Os", "4b", 0, 0.5, 0], ["O", "4c", 0, 0.4103, 0.25], ["O", "8g", 0.1324, 0.0238, 0.25], ["O", "16h", 0.1273, 0.3105, 0.539]]}}, "values": {"formation_energy_eV_per_atom": -2.974, "energy_above_hull_meV_per_atom": 0, "cohesive_energy_eV_per_atom": 6.62, "band_gap_eV": 1.1, "gap_is_direct": false, "least_direct_gap_eV": 1.29, "density_g_per_cm3": 8.79, "volume_Å3_per_atom": 13.29, "magnetic_order": "ferrimagnetic", "kind_of_order_is_decided_in_this_method": false, "net_moment_μB_per_formula_unit": 7.0, "formation_energy_with_spin_orbit_eV_per_atom": -2.975, "band_gap_with_spin_orbit_eV": 0.88, "dimensions_of_bonding": 3, "is_polar": true, "nearest_neighbours_Å": {"Os–O": 1.94, "Gd–O": 2.24}, "neighbours": {"Gd1": "8 O (6 at 2.34 to 2.50 and 2 at 2.89 Å) [distorted GdO₈ cube; 1 more O at 3.48 Å]", "Gd2 and Gd3": "7 O at 2.24 to 2.62 Å [distorted GdO₇ pentagonal bipyramid; more O from 3.45 Å]", "Os": "6 O (4 at 1.94 and 2 at 1.98 Å) [OsO₆ octahedron, angles 85 to 95°]", "O1 and O2": "2 Os at 1.94 Å (145 to 147° apart) and 2 Gd at 2.58 to 2.62 Å", "O3 and O4": "4 Gd at 2.24 to 2.35 Å", "O5": "1 Os at 1.98 Å and 3 Gd (1 at 2.37, 1 at 2.39 and 1 at 2.50 Å)", "O6": "1 Os at 1.94 Å and 3 Gd (1 at 2.33, 1 at 2.37 and 1 at 2.89 Å)"}, "shortest_distances_of_other_pairs_Å": {"Gd–Os": 3.4, "Gd–Gd": 3.68, "Os–Os": 3.7}, "lowest_mixture_of_other_formulas": [{"formula": "Gd6OsO12", "space_group": "R-3", "share_of_atoms": 0.72, "formation_energy_eV_per_atom": -3.222, "structure_is_by_analogy": true}, {"formula": "GdOsO4", "space_group": "Pna2_1", "share_of_atoms": 0.273, "formation_energy_eV_per_atom": -2.278, "structure_is_by_analogy": true}, {"formula": "Os", "share_of_atoms": 0.008}], "energy_above_that_mixture_meV_per_atom": -35}, "measured": ["Measured on Gd3OsO7 (Cmcm): volume 13.33 Å³/atom (diffraction)."], "notes_on_the_results": {"notes": ["The crystal's relaxation began in space group Cmcm with 22 atoms in the primitive cell, and didn't keep that symmetry.", "Through its 8 O, Gd1 shares edges with 10 Gd and 2 Os. Through their 7 O, Gd2 and Gd3 each share edges with 6 Gd and 2 Os, and corners with 3 Gd and 2 Os. Through its 6 O, Os shares edges with 6 Gd, and corners with 4 Gd and 2 Os (Os–O–Os 145 to 147°).", "Another structure of this formula, one from the Materials Project in space group Pna2_1, lies 4 meV per atom below the crystal, which counts as a tie, and has nearly the same volume.", "The magnetic order is undecided, since the lowest states are too close to rank with confidence.", "The band gap is indirect, from the zone-boundary point k = (0, 0.5, 0.5) to Γ. Both edges of the gap belong to the majority spin. The least direct gap within one spin lies at the zone-boundary point k = (0, 0.5, 0.5). Here k is in the reciprocal axes of the conventional cell.", "Without a U, the gap in r²SCAN of a compound with moments on an open d shell can be several times too narrow."]}, "run_times": {"relaxation_and_ground_state": ["r²SCAN single point, 9 runs (22 atoms, spin-polarised): from 27 s to 57 s (both of those: 60 k-points, light settings) on 4 vCPUs (AMD EPYC), summing to 5.9 min.", "r²SCAN single point, 44 runs (spin-polarised): from 12 s (22 atoms, 72 k-points, light settings) to 63 s (22 atoms, 144 k-points) on 16 vCPUs (AMD EPYC), summing to 16 min.", "r²SCAN relaxation, 3 runs (22 atoms, spin-polarised): from 21 s (60 k-points, 5 steps) to 54 s (36 k-points, 8 steps) on 16 vCPUs (AMD EPYC), summing to 96 s.", "r²SCAN single point with band energies, 4 runs (22 atoms, spin-polarised): from 21 s (3×3×3 k-mesh, bands at 16 k-points) to 99 s (144 k-points, bands at 101 k-points) on 16 vCPUs (AMD EPYC), summing to 4.9 min.", "r²SCAN+SOC single point with band energies, 2 runs (22 atoms, 3×3×3 k-mesh): 9.7 min (bands at 16 k-points) and 1.9 h (with a search for the band edges over many further k-points) on 16 vCPUs (AMD EPYC).", "Together these used 39 vCPU-hours."]}}